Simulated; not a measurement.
{"material": "amorphous Ba₀.₆Ti₀.₄O₁.₂N₀.₁₃ on GaN", "family": "amorphous insulators on GaN and silicon carbide", "design": {"channel": "GaN", "host": "Ba", "guest": "Ti", "share": 0.4, "nitrogen": 0.1}, "what": "one periodic stack of amorphous Ba₀.₆Ti₀.₄O₁.₂N₀.₁₃ and GaN(0001), with two interfaces", "formula": "Ba26Ga120Ti17H18N126O60", "method": "Quenched from the melt with the learned potential PET-MAD, and partly relaxed in r²SCAN with the channel's inner planes held. The barriers use this stack's line-up, HSE06 edges for the channel, and dielectric-dependent PBE0 edges for the vibrating glass. The channel is two mirrored halves, whose backs are capped with hydrogen and face each other across a gap.", "check_against_measurements": {"summary": "Barriers for holes were compared with 18 photoemission values from three groups, mostly of simple oxides on GaN. A change of insulator within one group's values was 0.63 eV off, against 1.03 eV for predicting no change, but among the metal oxides alone it was hardly better than predicting no change. Barriers for electrons failed the same check (1.6 eV off, no better than no change), and oxynitrides, the interface's own dipole and the other properties are unchecked.", "properties": {"barrier for holes": {"bar": "missed, with an error in a change of 0.63 eV, where 0.5 was allowed and predicting no change gives 1.03", "least_change_taken_as_resolved": "0.65 eV"}}, "failed": {"barrier for electrons": "an error in a change of 1.63 eV, against a bar of 0.50 and 1.60 for predicting no change"}}, "known_limit": "Against 12 measured cases on GaN and SiC, ten of this method's conduction edges were within about 0.8 eV, as often high as low. MgO's was about 3 eV too low, and that of an oxide of Al and Ti 1.5 eV too high. So a change in the barrier for electrons between insulators was no better than predicting none.", "caveats": ["By our own rule, a cell is partly crystallised if its cations' strongest Bragg peak is over half a perfect crystal's. Glassy ones have 0.15 to 0.4 of it, and some lie between.", "The hybrid's gaps of these glasses can miss those of real films by about 2 eV either way. Silica's is 9.9 eV against a measured 8.9 (Afanas'ev and Stesmans, 2000), and MgO's barriers on GaN are 2.3 eV for holes and 0.1 for electrons, against a measured 1.2 and 2.8 (Supardan and colleagues, 2019)."], "quench_ps": 13.8, "partly_crystallised": false, "strongest_bragg_peak_of_the_cations": 0.179, "barriers_ev": {"electrons": 1.749, "holes": -0.02}, "r2scan_gap_at_one_k_point_ev": 1.485, "largest_force_left_ev_angstrom": 0.23, "structure_from_learned_potential": {"lattice_angstrom": [[9.567, 5.524, 0.0], [-9.567, 5.524, 0.0], [0.0, 0.0, 50.369]], "sites_fractional": [["Ga", 0.0054, 0.4974, 0.5594], ["Ga", 0.1675, 0.8326, 0.5544], ["Ga", 0.0062, 0.0031, 0.5608], ["Ga", 0.1702, 0.337, 0.5578], ["Ga", 0.3379, 0.6716, 0.5579], ["Ga", 0.3415, 0.1777, 0.5596], ["Ga", 0.5017, 0.5051, 0.548], ["Ga", 0.6702, 0.8398, 0.558], ["Ga", 0.4984, 0.0019, 0.5578], ["Ga", 0.6702, 0.3361, 0.5481], ["Ga", 0.8365, 0.6688, 0.5571], ["Ga", 0.8363, 0.168, 0.5591], ["N", 0.1689, 0.6646, 0.5437], ["N", 0.3349, 0.0064, 0.5451], ["N", 0.1719, 0.1698, 0.5457], ["N", 0.3364, 0.5055, 0.5428], ["N", 0.504, 0.8387, 0.5443], ["N", 0.5043, 0.3388, 0.5423], ["N", 0.6715, 0.672, 0.5446], ["N", 0.8385, 0.0021, 0.5456], ["N", 0.6659, 0.1665, 0.5443], ["N", 0.8393, 0.5029, 0.5443], ["N", 0.9994, 0.8357, 0.5442], ["N", 0.0006, 0.333, 0.5444], ["Ga", 0.1669, 0.6656, 0.5055], ["Ga", 0.334, 0.0013, 0.5059], ["Ga", 0.1665, 0.1664, 0.5067], ["Ga", 0.3303, 0.5004, 0.5043], ["Ga", 0.5001, 0.8334, 0.5058], ["Ga", 0.4979, 0.3315, 0.5032], ["Ga", 0.67, 0.6704, 0.5046], ["Ga", 0.8352, 0.0008, 0.5066], ["Ga", 0.6669, 0.1633, 0.5048], ["Ga", 0.8377, 0.5032, 0.5047], ["Ga", 0.0004, 0.8354, 0.5057], ["Ga", 0.9997, 0.3333, 0.5061], ["N", 0.0, 0.5, 0.4928], ["N", 0.1667, 0.8333, 0.4928], ["N", 0.0, 0.0, 0.4928], ["N", 0.1667, 0.3333, 0.4928], ["N", 0.3333, 0.6667, 0.4928], ["N", 0.3333, 0.1667, 0.4928], ["N", 0.5, 0.5, 0.4928], ["N", 0.6667, 0.8333, 0.4928], ["N", 0.5, 0.0, 0.4928], ["N", 0.6667, 0.3333, 0.4928], ["N", 0.8333, 0.6667, 0.4928], ["N", 0.8333, 0.1667, 0.4928], ["Ga", 0.0, 0.5, 0.4539], ["Ga", 0.1667, 0.8333, 0.4539], ["Ga", 0.0, 0.0, 0.4539], ["Ga", 0.1667, 0.3333, 0.4539], ["Ga", 0.3333, 0.6667, 0.4539], ["Ga", 0.3333, 0.1667, 0.4539], ["Ga", 0.5, 0.5, 0.4539], ["Ga", 0.6667, 0.8333, 0.4539], ["Ga", 0.5, 0.0, 0.4539], ["Ga", 0.6667, 0.3333, 0.4539], ["Ga", 0.8333, 0.6667, 0.4539], ["Ga", 0.8333, 0.1667, 0.4539], ["N", 0.1667, 0.6667, 0.4412], ["N", 0.3333, 1.0, 0.4412], ["N", 0.1667, 0.1667, 0.4412], ["N", 0.3333, 0.5, 0.4412], ["N", 0.5, 0.8333, 0.4412], ["N", 0.5, 0.3333, 0.4412], ["N", 0.6667, 0.6667, 0.4412], ["N", 0.8333, 1.0, 0.4412], ["N", 0.6667, 0.1667, 0.4412], ["N", 0.8333, 0.5, 0.4412], ["N", 0.0, 0.8333, 0.4412], ["N", 1.0, 0.3333, 0.4412], ["Ga", 0.1667, 0.6667, 0.4024], ["Ga", 0.3333, 1.0, 0.4024], ["Ga", 0.1667, 0.1667, 0.4024], ["Ga", 0.3333, 0.5, 0.4024], ["Ga", 0.5, 0.8333, 0.4024], ["Ga", 0.5, 0.3333, 0.4024], ["Ga", 0.6667, 0.6667, 0.4024], ["Ga", 0.8333, 1.0, 0.4024], ["Ga", 0.6667, 0.1667, 0.4024], ["Ga", 0.8333, 0.5, 0.4024], ["Ga", 0.0, 0.8333, 0.4024], ["Ga", 1.0, 0.3333, 0.4024], ["N", 0.0, 0.5, 0.3896], ["N", 0.1667, 0.8333, 0.3896], ["N", 0.0, 0.0, 0.3896], ["N", 0.1667, 0.3333, 0.3896], ["N", 0.3333, 0.6667, 0.3896], ["N", 0.3333, 0.1667, 0.3896], ["N", 0.5, 0.5, 0.3896], ["N", 0.6667, 0.8333, 0.3896], ["N", 0.5, 0.0, 0.3896], ["N", 0.6667, 0.3333, 0.3896], ["N", 0.8333, 0.6667, 0.3896], ["N", 0.8333, 0.1667, 0.3896], ["Ga", 0.0, 0.5, 0.3508], ["Ga", 0.1667, 0.8333, 0.3508], ["Ga", 0.0, 0.0, 0.3508], ["Ga", 0.1667, 0.3333, 0.3508], ["Ga", 0.3333, 0.6667, 0.3508], ["Ga", 0.3333, 0.1667, 0.3508], ["Ga", 0.5, 0.5, 0.3508], ["Ga", 0.6667, 0.8333, 0.3508], ["Ga", 0.5, 0.0, 0.3508], ["Ga", 0.6667, 0.3333, 0.3508], ["Ga", 0.8333, 0.6667, 0.3508], ["Ga", 0.8333, 0.1667, 0.3508], ["N", 0.1667, 0.6667, 0.3381], ["N", 0.3333, 1.0, 0.3381], ["N", 0.1667, 0.1667, 0.3381], ["N", 0.3333, 0.5, 0.3381], ["N", 0.5, 0.8333, 0.3381], ["N", 0.5, 0.3333, 0.3381], ["N", 0.6667, 0.6667, 0.3381], ["N", 0.8333, 1.0, 0.3381], ["N", 0.6667, 0.1667, 0.3381], ["N", 0.8333, 0.5, 0.3381], ["N", 0.0, 0.8333, 0.3381], ["N", 1.0, 0.3333, 0.3381], ["H", 0.3333, 1.0, 0.3178], ["H", 0.1667, 0.1667, 0.3178], ["H", 0.3333, 0.5, 0.3178], ["H", 0.5, 0.8333, 0.3178], ["H", 0.6667, 0.6667, 0.3178], ["H", 0.6667, 0.1667, 0.3178], ["H", 0.8333, 0.5, 0.3178], ["H", 0.0, 0.8333, 0.3178], ["H", 1.0, 0.3333, 0.3178], ["Ga", 0.9998, 0.4979, 1.0], ["Ga", 0.1649, 0.8275, 0.9992], ["Ga", 0.0005, 0.9965, 0.9985], ["Ga", 0.1657, 0.3314, 0.0006], ["Ga", 0.3349, 0.6675, 0.001], ["Ga", 0.3361, 0.1648, 0.9968], ["Ga", 0.4964, 0.4964, 0.0006], ["Ga", 0.6686, 0.8337, 0.9992], ["Ga", 0.5001, 0.9988, 0.0091], ["Ga", 0.6663, 0.328, 0.0013], ["Ga", 0.8289, 0.6603, 0.0002], ["Ga", 0.8346, 0.1596, 0.9987], ["N", 0.1666, 0.6633, 0.0133], ["N", 0.3316, 0.9978, 0.0131], ["N", 0.168, 0.1637, 0.0113], ["N", 0.3331, 0.4992, 0.0132], ["N", 0.5017, 0.8317, 0.0134], ["N", 0.4992, 0.3298, 0.0127], ["N", 0.664, 0.6652, 0.0124], ["N", 0.8354, 0.996, 0.013], ["N", 0.6699, 0.1643, 0.0133], ["N", 0.8334, 0.496, 0.013], ["N", 0.9974, 0.8287, 0.0118], ["N", 0.9969, 0.3291, 0.0125], ["Ga", 0.1663, 0.6662, 0.0516], ["Ga", 0.3302, 0.0001, 0.0522], ["Ga", 0.1667, 0.1659, 0.0507], ["Ga", 0.3333, 0.4995, 0.0518], ["Ga", 0.5005, 0.8306, 0.0528], ["Ga", 0.4992, 0.3324, 0.0513], ["Ga", 0.6666, 0.6666, 0.0513], ["Ga", 0.8342, 0.9997, 0.0513], ["Ga", 0.6701, 0.169, 0.0527], ["Ga", 0.8342, 0.5002, 0.0517], ["Ga", 0.9994, 0.8331, 0.0509], ["Ga", 0.9997, 0.3329, 0.0513], ["N", 0.0, 0.5, 0.0643], ["N", 0.1667, 0.8333, 0.0643], ["N", 0.0, 0.0, 0.0643], ["N", 0.1667, 0.3333, 0.0643], ["N", 0.3333, 0.6667, 0.0643], ["N", 0.3333, 0.1667, 0.0643], ["N", 0.5, 0.5, 0.0643], ["N", 0.6667, 0.8333, 0.0643], ["N", 0.5, 0.0, 0.0643], ["N", 0.6667, 0.3333, 0.0643], ["N", 0.8333, 0.6667, 0.0643], ["N", 0.8333, 0.1667, 0.0643], ["Ga", 0.0, 0.5, 0.1031], ["Ga", 0.1667, 0.8333, 0.1031], ["Ga", 0.0, 0.0, 0.1031], ["Ga", 0.1667, 0.3333, 0.1031], ["Ga", 0.3333, 0.6667, 0.1031], ["Ga", 0.3333, 0.1667, 0.1031], ["Ga", 0.5, 0.5, 0.1031], ["Ga", 0.6667, 0.8333, 0.1031], ["Ga", 0.5, 0.0, 0.1031], ["Ga", 0.6667, 0.3333, 0.1031], ["Ga", 0.8333, 0.6667, 0.1031], ["Ga", 0.8333, 0.1667, 0.1031], ["N", 0.1667, 0.6667, 0.1158], ["N", 0.3333, 1.0, 0.1158], ["N", 0.1667, 0.1667, 0.1158], ["N", 0.3333, 0.5, 0.1158], ["N", 0.5, 0.8333, 0.1158], ["N", 0.5, 0.3333, 0.1158], ["N", 0.6667, 0.6667, 0.1158], ["N", 0.8333, 1.0, 0.1158], ["N", 0.6667, 0.1667, 0.1158], ["N", 0.8333, 0.5, 0.1158], ["N", 0.0, 0.8333, 0.1158], ["N", 1.0, 0.3333, 0.1158], ["Ga", 0.1667, 0.6667, 0.1547], ["Ga", 0.3333, 1.0, 0.1547], ["Ga", 0.1667, 0.1667, 0.1547], ["Ga", 0.3333, 0.5, 0.1547], ["Ga", 0.5, 0.8333, 0.1547], ["Ga", 0.5, 0.3333, 0.1547], ["Ga", 0.6667, 0.6667, 0.1547], ["Ga", 0.8333, 1.0, 0.1547], ["Ga", 0.6667, 0.1667, 0.1547], ["Ga", 0.8333, 0.5, 0.1547], ["Ga", 0.0, 0.8333, 0.1547], ["Ga", 1.0, 0.3333, 0.1547], ["N", 0.0, 0.5, 0.1674], ["N", 0.1667, 0.8333, 0.1674], ["N", 0.0, 0.0, 0.1674], ["N", 0.1667, 0.3333, 0.1674], ["N", 0.3333, 0.6667, 0.1674], ["N", 0.3333, 0.1667, 0.1674], ["N", 0.5, 0.5, 0.1674], ["N", 0.6667, 0.8333, 0.1674], ["N", 0.5, 0.0, 0.1674], ["N", 0.6667, 0.3333, 0.1674], ["N", 0.8333, 0.6667, 0.1674], ["N", 0.8333, 0.1667, 0.1674], ["Ga", 0.0, 0.5, 0.2063], ["Ga", 0.1667, 0.8333, 0.2063], ["Ga", 0.0, 0.0, 0.2063], ["Ga", 0.1667, 0.3333, 0.2063], ["Ga", 0.3333, 0.6667, 0.2063], ["Ga", 0.3333, 0.1667, 0.2063], ["Ga", 0.5, 0.5, 0.2063], ["Ga", 0.6667, 0.8333, 0.2063], ["Ga", 0.5, 0.0, 0.2063], ["Ga", 0.6667, 0.3333, 0.2063], ["Ga", 0.8333, 0.6667, 0.2063], ["Ga", 0.8333, 0.1667, 0.2063], ["N", 0.1667, 0.6667, 0.219], ["N", 0.3333, 1.0, 0.219], ["N", 0.1667, 0.1667, 0.219], ["N", 0.3333, 0.5, 0.219], ["N", 0.5, 0.8333, 0.219], ["N", 0.5, 0.3333, 0.219], ["N", 0.6667, 0.6667, 0.219], ["N", 0.8333, 1.0, 0.219], ["N", 0.6667, 0.1667, 0.219], ["N", 0.8333, 0.5, 0.219], ["N", 0.0, 0.8333, 0.219], ["N", 1.0, 0.3333, 0.219], ["H", 0.3333, 1.0, 0.2392], ["H", 0.1667, 0.1667, 0.2392], ["H", 0.3333, 0.5, 0.2392], ["H", 0.5, 0.8333, 0.2392], ["H", 0.6667, 0.6667, 0.2392], ["H", 0.6667, 0.1667, 0.2392], ["H", 0.8333, 0.5, 0.2392], ["H", 0.0, 0.8333, 0.2392], ["H", 1.0, 0.3333, 0.2392], ["Ba", 0.7299, 0.4255, 0.7907], ["Ti", 0.5064, 0.8454, 0.6092], ["O", 0.1483, 0.6044, 0.7517], ["Ti", 0.4511, 0.2526, 0.6737], ["O", 0.7954, 0.6166, 0.9639], ["Ba", 0.8203, 0.8188, 0.778], ["O", 0.8757, 0.5907, 0.7484], ["O", 0.1739, 0.8258, 0.9639], ["O", 0.2446, 0.8845, 0.9034], ["Ba", 0.6785, 0.2614, 0.6186], ["O", 0.6647, 0.3212, 0.9641], ["O", 0.0653, 0.7826, 0.8435], ["Ti", 0.8293, 0.9727, 0.9438], ["O", 0.0345, 0.9926, 0.8087], ["O", 0.3975, 0.8215, 0.7016], ["O", 0.6529, 0.8258, 0.5948], ["O", 0.8254, 0.2577, 0.776], ["O", 0.3067, 0.0299, 0.8203], ["O", 0.4871, 0.1156, 0.657], ["O", 0.7197, 0.6398, 0.8143], ["Ti", 0.4054, 0.267, 0.7324], ["Ti", 0.8221, 0.1585, 0.6811], ["O", 0.1444, 0.8108, 0.5904], ["O", 0.9864, 0.9897, 0.961], ["Ba", 0.2165, 0.5541, 0.69], ["O", 0.8237, 0.1335, 0.9632], ["Ti", 0.7935, 0.3618, 0.8624], ["O", 0.5165, 0.5512, 0.8755], ["O", 0.0189, 0.5038, 0.9629], ["O", 0.6385, 0.0443, 0.6915], ["Ba", 0.8358, 0.8352, 0.6288], ["Ba", 0.8234, 0.7046, 0.8597], ["Ba", 0.6796, 0.8032, 0.6947], ["N", 0.0099, 0.5093, 0.5978], ["Ba", 0.4213, 0.0478, 0.8688], ["O", 0.2381, 0.2467, 0.7412], ["Ti", 0.062, 0.7054, 0.7503], ["O", 0.9081, 0.7888, 0.6825], ["O", 0.6561, 0.9153, 0.7933], ["Ba", 0.872, 0.1453, 0.8194], ["O", 0.1002, 0.7888, 0.7847], ["Ba", 0.4202, 0.9056, 0.7947], ["O", 0.8801, 0.3974, 0.831], ["Ba", 0.6811, 0.0574, 0.7468], ["O", 0.5002, 0.3902, 0.7056], ["O", 0.3247, 0.726, 0.8329], ["Ba", 0.4007, 0.9588, 0.9422], ["O", 0.873, 0.0981, 0.914], ["Ba", 0.0051, 0.2063, 0.625], ["N", 0.1224, 0.8314, 0.7207], ["Ba", 0.5515, 0.725, 0.835], ["O", 0.9206, 0.264, 0.7091], ["Ba", 0.1138, 0.5535, 0.8084], ["O", 0.8143, 0.9318, 0.7313], ["N", 0.5102, 0.8497, 0.6464], ["O", 0.5915, 0.3954, 0.656], ["O", 0.8388, 0.2753, 0.6557], ["Ba", 0.9969, 0.7698, 0.9305], ["Ba", 0.5286, 0.6801, 0.9233], ["Ti", 0.7372, 0.0172, 0.8862], ["Ba", 0.2819, 0.24, 0.7979], ["O", 0.4957, 0.9961, 0.5949], ["O", 0.5006, 0.4844, 0.9636], ["Ba", 0.0529, 0.0453, 0.7075], ["Ba", 0.7786, 0.4468, 0.7017], ["O", 0.1946, 0.5104, 0.9167], ["Ti", 0.0611, 0.7667, 0.6793], ["O", 0.6654, 0.8498, 0.963], ["O", 0.8836, 0.0415, 0.6689], ["O", 0.8183, 0.1714, 0.5942], ["Ti", 0.0002, 0.6677, 0.6072], ["O", 0.133, 0.3385, 0.802], ["N", 0.3528, 0.6862, 0.5955], ["O", 0.374, 0.2434, 0.8893], ["O", 0.2555, 0.8899, 0.6725], ["N", 0.742, 0.1809, 0.8729], ["Ti", 0.4678, 0.9441, 0.6707], ["O", 0.2167, 0.489, 0.6434], ["Ti", 0.1906, 0.5276, 0.6095], ["O", 0.8331, 0.6487, 0.5939], ["Ti", 0.3152, 0.9259, 0.7168], ["O", 0.5019, 0.3017, 0.7623], ["Ba", 0.4232, 0.4353, 0.6225], ["O", 0.6381, 0.461, 0.9152], ["O", 0.176, 0.3606, 0.9642], ["Ba", 0.0537, 0.3396, 0.7537], ["O", 0.7988, 0.837, 0.9193], ["O", 0.3971, 0.9616, 0.748], ["O", 0.3438, 0.6731, 0.9639], ["O", 0.0184, 0.5931, 0.6858], ["Ba", 0.8499, 0.3109, 0.9278], ["Ba", 0.2638, 0.0107, 0.6232], ["O", 0.2989, 0.2291, 0.6576], ["Ti", 0.1234, 0.8971, 0.8156], ["O", 0.025, 0.745, 0.6398], ["Ba", 0.1776, 0.6661, 0.8772], ["O", 0.9028, 0.4999, 0.8858], ["O", 0.6247, 0.3658, 0.8572], ["O", 0.5598, 0.9111, 0.8988], ["O", 0.0144, 0.0018, 0.5971], ["N", 0.1993, 0.3849, 0.5932], ["O", 0.7685, 0.9296, 0.8588], ["Ba", 0.2061, 0.2031, 0.9301], ["O", 0.3447, 0.152, 0.9613], ["Ti", 0.5304, 0.4025, 0.8835], ["Ti", 0.1848, 0.5201, 0.9511], ["Ti", 0.6415, 0.4619, 0.9512], ["O", 0.4047, 0.2314, 0.5934], ["O", 0.375, 0.1204, 0.708]]}, "structure_after_r2scan": {"lattice_angstrom": [[9.567, 5.524, 0.0], [-9.567, 5.524, 0.0], [0.0, 0.0, 50.369]], "sites_fractional": [["Ga", 0.0046, 0.4966, 0.5593], ["Ga", 0.1659, 0.8316, 0.5548], ["Ga", 0.0035, 0.0008, 0.561], ["Ga", 0.1683, 0.3349, 0.5581], ["Ga", 0.336, 0.6704, 0.5581], ["Ga", 0.3378, 0.1732, 0.5605], ["Ga", 0.4998, 0.5038, 0.5494], ["Ga", 0.6691, 0.839, 0.558], ["Ga", 0.4967, 0.9999, 0.5583], ["Ga", 0.6691, 0.3348, 0.5491], ["Ga", 0.8348, 0.6677, 0.5569], ["Ga", 0.8335, 0.1676, 0.5589], ["N", 0.1678, 0.6645, 0.5438], ["N", 0.3334, 0.0043, 0.5452], ["N", 0.1703, 0.1675, 0.5457], ["N", 0.3348, 0.5042, 0.5431], ["N", 0.5026, 0.8373, 0.5443], ["N", 0.502, 0.3369, 0.5432], ["N", 0.6696, 0.6706, 0.5446], ["N", 0.837, 0.0016, 0.5455], ["N", 0.663, 0.1648, 0.5441], ["N", 0.838, 0.5016, 0.5442], ["N", 0.9981, 0.8343, 0.5441], ["N", 0.9995, 0.3322, 0.5443], ["Ga", 0.1668, 0.6658, 0.5057], ["Ga", 0.3338, 0.0011, 0.5063], ["Ga", 0.1663, 0.166, 0.507], ["Ga", 0.3305, 0.5004, 0.5047], ["Ga", 0.5, 0.8335, 0.506], ["Ga", 0.4978, 0.3315, 0.504], ["Ga", 0.6693, 0.6699, 0.505], ["Ga", 0.8352, 0.0008, 0.5067], ["Ga", 0.6665, 0.1633, 0.5051], ["Ga", 0.8373, 0.5027, 0.505], ["Ga", 0.0002, 0.8354, 0.5058], ["Ga", 0.9997, 0.3332, 0.5062], ["N", 0.0, 0.5, 0.4928], ["N", 0.1667, 0.8333, 0.4928], ["N", 0.0, 0.0, 0.4928], ["N", 0.1667, 0.3333, 0.4928], ["N", 0.3333, 0.6667, 0.4928], ["N", 0.3333, 0.1667, 0.4928], ["N", 0.5, 0.5, 0.4928], ["N", 0.6667, 0.8333, 0.4928], ["N", 0.5, 0.0, 0.4928], ["N", 0.6667, 0.3333, 0.4928], ["N", 0.8333, 0.6667, 0.4928], ["N", 0.8333, 0.1667, 0.4928], ["Ga", 0.0, 0.5, 0.4539], ["Ga", 0.1667, 0.8333, 0.4539], ["Ga", 0.0, 0.0, 0.4539], ["Ga", 0.1667, 0.3333, 0.4539], ["Ga", 0.3333, 0.6667, 0.4539], ["Ga", 0.3333, 0.1667, 0.4539], ["Ga", 0.5, 0.5, 0.4539], ["Ga", 0.6667, 0.8333, 0.4539], ["Ga", 0.5, 0.0, 0.4539], ["Ga", 0.6667, 0.3333, 0.4539], ["Ga", 0.8333, 0.6667, 0.4539], ["Ga", 0.8333, 0.1667, 0.4539], ["N", 0.1667, 0.6667, 0.4412], ["N", 0.3333, 1.0, 0.4412], ["N", 0.1667, 0.1667, 0.4412], ["N", 0.3333, 0.5, 0.4412], ["N", 0.5, 0.8333, 0.4412], ["N", 0.5, 0.3333, 0.4412], ["N", 0.6667, 0.6667, 0.4412], ["N", 0.8333, 1.0, 0.4412], ["N", 0.6667, 0.1667, 0.4412], ["N", 0.8333, 0.5, 0.4412], ["N", 0.0, 0.8333, 0.4412], ["N", 1.0, 0.3333, 0.4412], ["Ga", 0.1667, 0.6667, 0.4024], ["Ga", 0.3333, 1.0, 0.4024], ["Ga", 0.1667, 0.1667, 0.4024], ["Ga", 0.3333, 0.5, 0.4024], ["Ga", 0.5, 0.8333, 0.4024], ["Ga", 0.5, 0.3333, 0.4024], ["Ga", 0.6667, 0.6667, 0.4024], ["Ga", 0.8333, 1.0, 0.4024], ["Ga", 0.6667, 0.1667, 0.4024], ["Ga", 0.8333, 0.5, 0.4024], ["Ga", 0.0, 0.8333, 0.4024], ["Ga", 1.0, 0.3333, 0.4024], ["N", 0.0, 0.5, 0.3896], ["N", 0.1667, 0.8333, 0.3896], ["N", 0.0, 0.0, 0.3896], ["N", 0.1667, 0.3333, 0.3896], ["N", 0.3333, 0.6667, 0.3896], ["N", 0.3333, 0.1667, 0.3896], ["N", 0.5, 0.5, 0.3896], ["N", 0.6667, 0.8333, 0.3896], ["N", 0.5, 0.0, 0.3896], ["N", 0.6667, 0.3333, 0.3896], ["N", 0.8333, 0.6667, 0.3896], ["N", 0.8333, 0.1667, 0.3896], ["Ga", 0.0, 0.5, 0.3508], ["Ga", 0.1667, 0.8333, 0.3508], ["Ga", 0.0, 0.0, 0.3508], ["Ga", 0.1667, 0.3333, 0.3508], ["Ga", 0.3333, 0.6667, 0.3508], ["Ga", 0.3333, 0.1667, 0.3508], ["Ga", 0.5, 0.5, 0.3508], ["Ga", 0.6667, 0.8333, 0.3508], ["Ga", 0.5, 0.0, 0.3508], ["Ga", 0.6667, 0.3333, 0.3508], ["Ga", 0.8333, 0.6667, 0.3508], ["Ga", 0.8333, 0.1667, 0.3508], ["N", 0.1667, 0.6667, 0.3381], ["N", 0.3333, 1.0, 0.3381], ["N", 0.1667, 0.1667, 0.3381], ["N", 0.3333, 0.5, 0.3381], ["N", 0.5, 0.8333, 0.3381], ["N", 0.5, 0.3333, 0.3381], ["N", 0.6667, 0.6667, 0.3381], ["N", 0.8333, 1.0, 0.3381], ["N", 0.6667, 0.1667, 0.3381], ["N", 0.8333, 0.5, 0.3381], ["N", 0.0, 0.8333, 0.3381], ["N", 1.0, 0.3333, 0.3381], ["H", 0.3333, 1.0, 0.3178], ["H", 0.1667, 0.1667, 0.3178], ["H", 0.3333, 0.5, 0.3178], ["H", 0.5, 0.8333, 0.3178], ["H", 0.6667, 0.6667, 0.3178], ["H", 0.6667, 0.1667, 0.3178], ["H", 0.8333, 0.5, 0.3178], ["H", 0.0, 0.8333, 0.3178], ["H", 1.0, 0.3333, 0.3178], ["Ga", 0.9983, 0.4987, 0.0], ["Ga", 0.1623, 0.8276, 0.999], ["Ga", 0.9979, 0.9971, 0.9982], ["Ga", 0.1648, 0.3327, 0.0002], ["Ga", 0.3333, 0.6678, 0.0009], ["Ga", 0.3342, 0.1657, 0.9969], ["Ga", 0.4958, 0.4978, 0.0006], ["Ga", 0.6672, 0.8346, 0.9993], ["Ga", 0.4996, 0.9997, 0.0085], ["Ga", 0.665, 0.3299, 0.0005], ["Ga", 0.8283, 0.6619, 0.0003], ["Ga", 0.8341, 0.1613, 0.9985], ["N", 0.1654, 0.664, 0.0134], ["N", 0.3306, 0.9981, 0.0129], ["N", 0.1659, 0.1646, 0.0112], ["N", 0.3321, 0.4999, 0.0132], ["N", 0.5002, 0.8322, 0.0135], ["N", 0.4985, 0.3311, 0.0127], ["N", 0.6632, 0.6663, 0.0126], ["N", 0.8339, 0.9971, 0.013], ["N", 0.669, 0.1663, 0.013], ["N", 0.8321, 0.497, 0.013], ["N", 0.996, 0.8303, 0.012], ["N", 0.9968, 0.3304, 0.0126], ["Ga", 0.1661, 0.6663, 0.0515], ["Ga", 0.3302, 0.0001, 0.0519], ["Ga", 0.1663, 0.1661, 0.0504], ["Ga", 0.333, 0.4995, 0.0516], ["Ga", 0.5003, 0.8309, 0.0525], ["Ga", 0.4992, 0.3326, 0.0511], ["Ga", 0.6664, 0.6667, 0.0512], ["Ga", 0.8341, 0.9998, 0.0511], ["Ga", 0.6699, 0.1693, 0.0523], ["Ga", 0.8339, 0.5001, 0.0515], ["Ga", 0.9991, 0.8333, 0.0508], ["Ga", 0.9998, 0.3331, 0.0511], ["N", 0.0, 0.5, 0.0643], ["N", 0.1667, 0.8333, 0.0643], ["N", 0.0, 0.0, 0.0643], ["N", 0.1667, 0.3333, 0.0643], ["N", 0.3333, 0.6667, 0.0643], ["N", 0.3333, 0.1667, 0.0643], ["N", 0.5, 0.5, 0.0643], ["N", 0.6667, 0.8333, 0.0643], ["N", 0.5, 0.0, 0.0643], ["N", 0.6667, 0.3333, 0.0643], ["N", 0.8333, 0.6667, 0.0643], ["N", 0.8333, 0.1667, 0.0643], ["Ga", 0.0, 0.5, 0.1031], ["Ga", 0.1667, 0.8333, 0.1031], ["Ga", 0.0, 0.0, 0.1031], ["Ga", 0.1667, 0.3333, 0.1031], ["Ga", 0.3333, 0.6667, 0.1031], ["Ga", 0.3333, 0.1667, 0.1031], ["Ga", 0.5, 0.5, 0.1031], ["Ga", 0.6667, 0.8333, 0.1031], ["Ga", 0.5, 0.0, 0.1031], ["Ga", 0.6667, 0.3333, 0.1031], ["Ga", 0.8333, 0.6667, 0.1031], ["Ga", 0.8333, 0.1667, 0.1031], ["N", 0.1667, 0.6667, 0.1158], ["N", 0.3333, 1.0, 0.1158], ["N", 0.1667, 0.1667, 0.1158], ["N", 0.3333, 0.5, 0.1158], ["N", 0.5, 0.8333, 0.1158], ["N", 0.5, 0.3333, 0.1158], ["N", 0.6667, 0.6667, 0.1158], ["N", 0.8333, 1.0, 0.1158], ["N", 0.6667, 0.1667, 0.1158], ["N", 0.8333, 0.5, 0.1158], ["N", 0.0, 0.8333, 0.1158], ["N", 1.0, 0.3333, 0.1158], ["Ga", 0.1667, 0.6667, 0.1547], ["Ga", 0.3333, 1.0, 0.1547], ["Ga", 0.1667, 0.1667, 0.1547], ["Ga", 0.3333, 0.5, 0.1547], ["Ga", 0.5, 0.8333, 0.1547], ["Ga", 0.5, 0.3333, 0.1547], ["Ga", 0.6667, 0.6667, 0.1547], ["Ga", 0.8333, 1.0, 0.1547], ["Ga", 0.6667, 0.1667, 0.1547], ["Ga", 0.8333, 0.5, 0.1547], ["Ga", 0.0, 0.8333, 0.1547], ["Ga", 1.0, 0.3333, 0.1547], ["N", 0.0, 0.5, 0.1674], ["N", 0.1667, 0.8333, 0.1674], ["N", 0.0, 0.0, 0.1674], ["N", 0.1667, 0.3333, 0.1674], ["N", 0.3333, 0.6667, 0.1674], ["N", 0.3333, 0.1667, 0.1674], ["N", 0.5, 0.5, 0.1674], ["N", 0.6667, 0.8333, 0.1674], ["N", 0.5, 0.0, 0.1674], ["N", 0.6667, 0.3333, 0.1674], ["N", 0.8333, 0.6667, 0.1674], ["N", 0.8333, 0.1667, 0.1674], ["Ga", 0.0, 0.5, 0.2063], ["Ga", 0.1667, 0.8333, 0.2063], ["Ga", 0.0, 0.0, 0.2063], ["Ga", 0.1667, 0.3333, 0.2063], ["Ga", 0.3333, 0.6667, 0.2063], ["Ga", 0.3333, 0.1667, 0.2063], ["Ga", 0.5, 0.5, 0.2063], ["Ga", 0.6667, 0.8333, 0.2063], ["Ga", 0.5, 0.0, 0.2063], ["Ga", 0.6667, 0.3333, 0.2063], ["Ga", 0.8333, 0.6667, 0.2063], ["Ga", 0.8333, 0.1667, 0.2063], ["N", 0.1667, 0.6667, 0.219], ["N", 0.3333, 1.0, 0.219], ["N", 0.1667, 0.1667, 0.219], ["N", 0.3333, 0.5, 0.219], ["N", 0.5, 0.8333, 0.219], ["N", 0.5, 0.3333, 0.219], ["N", 0.6667, 0.6667, 0.219], ["N", 0.8333, 1.0, 0.219], ["N", 0.6667, 0.1667, 0.219], ["N", 0.8333, 0.5, 0.219], ["N", 0.0, 0.8333, 0.219], ["N", 1.0, 0.3333, 0.219], ["H", 0.3333, 1.0, 0.2392], ["H", 0.1667, 0.1667, 0.2392], ["H", 0.3333, 0.5, 0.2392], ["H", 0.5, 0.8333, 0.2392], ["H", 0.6667, 0.6667, 0.2392], ["H", 0.6667, 0.1667, 0.2392], ["H", 0.8333, 0.5, 0.2392], ["H", 0.0, 0.8333, 0.2392], ["H", 1.0, 0.3333, 0.2392], ["Ba", 0.706, 0.4174, 0.7939], ["Ti", 0.5024, 0.8382, 0.6092], ["O", 0.0843, 0.5624, 0.7539], ["Ti", 0.4483, 0.2328, 0.678], ["O", 0.7936, 0.6214, 0.9643], ["Ba", 0.8089, 0.8154, 0.7786], ["O", 0.8558, 0.6104, 0.7554], ["O", 0.1641, 0.8226, 0.9638], ["O", 0.2337, 0.8958, 0.9044], ["Ba", 0.6599, 0.2453, 0.621], ["O", 0.6611, 0.3261, 0.9635], ["O", 0.0396, 0.7727, 0.8456], ["Ti", 0.8213, 0.9724, 0.9437], ["O", 0.009, 0.9831, 0.8118], ["O", 0.395, 0.7954, 0.7019], ["O", 0.6517, 0.8254, 0.5946], ["O", 0.7921, 0.2549, 0.7699], ["O", 0.281, 0.0355, 0.8256], ["O", 0.4725, 0.0934, 0.6601], ["O", 0.6936, 0.6358, 0.8145], ["Ti", 0.3917, 0.2181, 0.7377], ["Ti", 0.8185, 0.1492, 0.6815], ["O", 0.1399, 0.8104, 0.5906], ["O", 0.9795, 0.9886, 0.9611], ["Ba", 0.1755, 0.5315, 0.6896], ["O", 0.8233, 0.1372, 0.9632], ["Ti", 0.7824, 0.3643, 0.8627], ["O", 0.5044, 0.558, 0.8754], ["O", 0.0134, 0.5022, 0.9632], ["O", 0.6342, 0.0283, 0.6925], ["Ba", 0.826, 0.8246, 0.6299], ["Ba", 0.801, 0.7149, 0.8601], ["Ba", 0.6761, 0.8001, 0.6965], ["N", 0.0121, 0.5095, 0.5974], ["Ba", 0.4117, 0.0574, 0.8707], ["O", 0.2364, 0.2254, 0.7451], ["Ti", 0.045, 0.7007, 0.7538], ["O", 0.9013, 0.791, 0.6813], ["O", 0.6413, 0.9184, 0.7943], ["Ba", 0.8492, 0.1365, 0.8205], ["O", 0.0999, 0.7976, 0.7872], ["Ba", 0.4141, 0.946, 0.7967], ["O", 0.8605, 0.3876, 0.8305], ["Ba", 0.6476, 0.0286, 0.7475], ["O", 0.5136, 0.3423, 0.7126], ["O", 0.3124, 0.7488, 0.8322], ["Ba", 0.3928, 0.959, 0.9424], ["O", 0.8573, 0.0952, 0.9135], ["Ba", 0.989, 0.1935, 0.6244], ["N", 0.0943, 0.7919, 0.7198], ["Ba", 0.5291, 0.7279, 0.8326], ["O", 0.9293, 0.2748, 0.7068], ["Ba", 0.1006, 0.5546, 0.809], ["O", 0.8167, 0.9422, 0.7324], ["N", 0.5115, 0.8407, 0.6463], ["O", 0.5697, 0.3728, 0.6578], ["O", 0.8265, 0.249, 0.654], ["Ba", 0.9889, 0.7707, 0.9298], ["Ba", 0.519, 0.6825, 0.9234], ["Ti", 0.7176, 0.0178, 0.8867], ["Ba", 0.2622, 0.2364, 0.8017], ["O", 0.4898, 0.9884, 0.5951], ["O", 0.499, 0.4889, 0.9637], ["Ba", 0.0553, 0.0345, 0.707], ["Ba", 0.789, 0.4207, 0.7178], ["O", 0.1889, 0.5176, 0.9167], ["Ti", 0.0357, 0.7417, 0.6793], ["O", 0.6596, 0.8513, 0.9634], ["O", 0.8835, 0.0362, 0.6695], ["O", 0.8085, 0.173, 0.5935], ["Ti", 0.9949, 0.664, 0.6067], ["O", 0.1058, 0.3294, 0.8031], ["N", 0.3473, 0.6788, 0.5955], ["O", 0.369, 0.2545, 0.8908], ["O", 0.2397, 0.8505, 0.674], ["N", 0.7212, 0.1808, 0.8737], ["Ti", 0.4602, 0.9219, 0.6722], ["O", 0.2062, 0.4747, 0.6438], ["Ti", 0.1866, 0.5179, 0.6097], ["O", 0.8284, 0.6446, 0.5934], ["Ti", 0.2891, 0.8809, 0.7172], ["O", 0.4694, 0.2231, 0.7692], ["Ba", 0.3991, 0.4062, 0.6272], ["O", 0.6368, 0.4787, 0.9149], ["O", 0.1745, 0.3616, 0.9638], ["Ba", 0.0272, 0.3039, 0.7549], ["O", 0.7914, 0.8362, 0.9196], ["O", 0.3476, 0.8827, 0.7497], ["O", 0.3386, 0.6745, 0.964], ["O", 0.9696, 0.5612, 0.6835], ["Ba", 0.8471, 0.3136, 0.9275], ["Ba", 0.2519, 0.997, 0.6263], ["O", 0.2877, 0.2063, 0.6644], ["Ti", 0.1041, 0.894, 0.8188], ["O", 0.0166, 0.7384, 0.6393], ["Ba", 0.171, 0.6772, 0.8771], ["O", 0.8985, 0.497, 0.886], ["O", 0.6184, 0.3772, 0.8575], ["O", 0.5431, 0.9128, 0.9008], ["O", 0.0056, 0.995, 0.5972], ["N", 0.1933, 0.3743, 0.5936], ["O", 0.7443, 0.929, 0.8591], ["Ba", 0.1967, 0.1963, 0.9302], ["O", 0.3393, 0.1522, 0.9616], ["Ti", 0.5237, 0.4132, 0.8839], ["Ti", 0.1797, 0.521, 0.9511], ["Ti", 0.6405, 0.4698, 0.9508], ["O", 0.3941, 0.2172, 0.5948], ["O", 0.3461, 0.0746, 0.7124]]}, "definitions": "The barrier for holes is the channel's valence edge less the insulator's, and that for electrons is the insulator's conduction edge less the channel's. By our own rule, the glass's valence edge passes over one filled level for every 20 anions, which in oxides usually puts it 0.2 to 0.7 eV under the highest, and with nitrogen can put it further. Its conduction edge passes over up to as many empty levels that are spread over fewer than ten atoms.", "run_times": ["r²SCAN and HSE06 on the channel's crystal (4 atoms): 11 s on 16 vCPUs (Intel Xeon).", "melt, quench and vibrations of the glass with PET-MAD, 6 runs (98 atoms): 744 to 1,005 s each on 4 vCPUs (Intel Xeon).", "r²SCAN relaxation of the glass in the DFT code, 6 runs (98 atoms): 299 to 1,301 s each on 16 vCPUs (AMD EPYC, Intel Xeon).", "levels of the glass in the DFT code, once with HSE06 and twice with dielectric-dependent PBE0, 6 runs (98 atoms): 352 to 414 s each on 16 vCPUs (AMD EPYC).", "melt and quench of the insulator on the channel with PET-MAD, 10 runs (277 atoms): 538 to 1,816 s each on 16 vCPUs (AMD EPYC, Intel Xeon).", "r²SCAN relaxation of the stack in the DFT code, 10 runs (367 atoms): 672 to 2,663 s each on 16 vCPUs (AMD EPYC, Intel Xeon)."]}